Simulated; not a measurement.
{"formula": "CoCu7", "space_group": "Fm-3m", "property": "relaxed structure and formation energy", "method": {"name": "r²SCAN", "program": "dft", "known_error": "On magnetic metals in our tests, it missed measured formation enthalpies by 0.08 eV per atom and volumes by 2% on average. Its competing phases and elements may have used any of our builds. Put on one zero, their energies agreed within 0.13 meV per atom in nine of ten, but about one magnetic run in fifty ended in another state."}, "notes": ["A learned potential took the relaxation's first steps, and DFT finished it. No distortion of lower symmetry was looked for, except any that an order of spins or orbitals brings, so the crystal may be unstable against one.", "The hull is built from a list of measured and predicted phases of these elements, in the same method. Most of those were relaxed by a learned potential and then loosely by DFT, which in a few left the potential's cell as it was.", "In our tests the cohesive energies of 22 transition metals missed by 0.4 eV per atom on average, and a compound carries its elements' errors in proportion.", "The states at the Fermi level are averaged over about 0.1 eV.", "A label such as Cu1 counts that element's sites, in the structure's order.", "The formation energy is relative to ferromagnetic fcc Co (lower in r²SCAN than its usual form) and fcc Cu.", "Our list of phases has no other structure of this formula, so none was compared.", "r²SCAN puts the magnetic metals Cr, Fe and Co too low in energy beside many of their compounds, so one that has been made can seem unstable, most of all where that element is among its competing phases. In our tests, the formation energies of CoSb, Co₂P, Zr₂Co, HfCo₂, FeGe, FeSi and Cr₃Si lay about 0.1 to 0.2 eV per atom above measured ones, but those of Pt's alloys with Cr or Fe (CrPt₃, FePt, FePt₃ and Fe₃Pt) lay about as far below.", "r²SCAN can give a metal moments that are too large, or that the real one lacks, and can choose the wrong order."], "values": {"formation_energy_eV_per_atom": 0.066, "energy_above_hull_meV_per_atom": 66, "cohesive_energy_eV_per_atom": 3.93, "band_gap_eV": 0.0, "states_at_fermi_level_per_eV_per_atom": 0.31, "unenhanced_sommerfeld_coefficient_mJ_per_K2_per_mol_of_atoms": 0.74, "density_g_per_cm3": 9.09, "volume_Å3_per_atom": 11.5, "magnetic_order": "antiferromagnetic", "kind_of_order_is_decided_in_this_method": true, "net_moment_μB_per_formula_unit": 0.0, "dimensions_of_bonding": 3, "is_polar": false, "nearest_neighbours_Å": {"Co–Cu": 2.53, "Cu–Cu": 2.53}, "neighbours": {"Co": "12 Cu at 2.53 Å [cuboctahedron]", "Cu1": "12 Cu at 2.53 Å [cuboctahedron]", "Cu2": "2 Co at 2.53 Å and 10 Cu at 2.53 Å [cuboctahedron]"}, "lowest_mixture_of_other_formulas": [{"formula": "Cu", "share_of_atoms": 0.875}, {"formula": "Co", "share_of_atoms": 0.125}], "energy_above_that_mixture_meV_per_atom": 66}, "structure": {"cell": {"a": 7.167}, "sites": [["Co", "4a", 0, 0, 0], ["Cu", "4b", 0.5, 0.5, 0.5], ["Cu", "24d", 0, 0.25, 0.25]], "relaxed_in": "r²SCAN", "before_relaxation": {"source": "a calculated one from the Alexandria database", "space_group": "Fm-3m", "cell": {"a": 7.218}, "sites": [["Co", "4a", 0, 0, 0], ["Cu", "4b", 0.5, 0.5, 0.5], ["Cu", "24d", 0, 0.25, 0.25]]}}, "run_times": {"relaxation_and_ground_state": ["The learned potential PET-OMat, first guess at the structure, which DFT may not use (8 atoms): 10 s on 4 vCPUs (AMD EPYC).", "r²SCAN single point, 5 runs: from 6 s (8 atoms, 8×8×8 k-mesh, light settings) to 85 s (16 atoms, 256 k-points, spin-polarised, light settings) on 4 vCPUs (Intel Xeon), summing to 2.6 min.", "r²SCAN single point, 4 runs (spin-polarised): from 16 s (16 atoms, 256 k-points, light settings) to 91 s (32 atoms, 256 k-points) on 16 vCPUs (Intel Xeon), summing to 3.4 min.", "r²SCAN relaxation (8 atoms, 432 k-points, spin-polarised, 4 steps): 20 s on 4 vCPUs (Intel Xeon).", "r²SCAN single point with band energies (16 atoms, 512 k-points, bands at 138 k-points, spin-polarised): 48 s on 16 vCPUs (Intel Xeon).", "Together these used 80 vCPU-minutes."]}}